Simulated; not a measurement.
{"formula": "NaCaGdF6", "space_group": "P3", "property": "relaxed structure and formation energy", "method": {"name": "r²SCAN", "program": "dft", "known_error": "On oxides and halides in our tests, it missed measured formation enthalpies by 0.07 eV per atom and volumes by 1% on average. Its competing phases and elements may have used any of our builds. Put on one zero, their energies agreed within 0.13 meV per atom in nine of ten, but about one magnetic run in fifty ended in another state."}, "notes": ["A learned potential took the relaxation's first steps, and DFT finished it. No distortion of lower symmetry was looked for, except any that an order of spins or orbitals brings, so the crystal may be unstable against one.", "The hull is built from a list of measured and predicted phases of these elements, in the same method. Most of those were relaxed by a learned potential and then loosely by DFT, which in a few left the potential's cell as it was.", "A label such as F1 counts that element's sites, in the structure's order.", "Our list of phases has no other structure of this formula, so none was compared.", "Its gap is called direct or indirect in the zone of the magnetic cell, which is twice as large as the crystal's primitive cell and folds its bands.", "The gap of a halide in r²SCAN is typically 25 to 35% too narrow, by our tests.", "r²SCAN can choose the wrong magnetic order, or give one to a crystal that really has none."], "caution": "Some of these results are doubtful; see the notes after them.", "structure": {"cell": {"a": 5.986, "c": 3.598}, "sites": [["Na", "1a", 0, 0, 0], ["Ca", "1b", "1/3", "2/3", 0.2333], ["Gd", "1c", "2/3", "1/3", 0.7201], ["F", "3d", 0.0761, 0.6914, 0.7291], ["F", "3d", 0.3955, 0.0895, 0.2226]], "relaxed_in": "r²SCAN", "before_relaxation": {"source": "a calculated one, made by putting other elements into a structure from the Materials Project or the Crystallography Open Database and relaxing it with the learned potential PET-OMat", "space_group": "P3", "cell": {"a": 6.054, "c": 3.661}, "sites": [["Na", "1a", 0, 0, 0], ["Ca", "1b", "1/3", "2/3", 0.2454], ["Gd", "1c", "2/3", "1/3", 0.7288], ["F", "3d", 0.074, 0.687, 0.7393], ["F", "3d", 0.3955, 0.0904, 0.2328]]}}, "values": {"formation_energy_eV_per_atom": -4.059, "energy_above_hull_meV_per_atom": 0, "cohesive_energy_eV_per_atom": 5.44, "band_gap_eV": 6.58, "gap_is_direct": true, "least_direct_gap_eV": 6.58, "density_g_per_cm3": 4.97, "volume_Å3_per_atom": 12.4, "magnetic_order": "antiferromagnetic", "kind_of_order_is_decided_in_this_method": false, "net_moment_μB_per_formula_unit": 0.0, "dimensions_of_bonding": 3, "is_polar": true, "nearest_neighbours_Å": {"Na–F": 2.29, "Gd–F": 2.31, "Ca–F": 2.37}, "neighbours": {"Na": "6 F (3 at 2.29 and 3 at 2.33 Å)", "Ca": "9 F (3 at 2.37, 3 at 2.41 and 3 at 2.43 Å) [CaF₉ tricapped trigonal prism]", "Gd": "9 F (3 at 2.31, 3 at 2.37 and 3 at 2.38 Å) [GdF₉ tricapped trigonal prism]", "F1": "1 Gd at 2.31 Å, 1 Na at 2.33 Å and 2 Ca at 2.41 and 2.43 Å", "F2": "1 Na at 2.29 Å, 2 Gd at 2.37 and 2.38 Å and 1 Ca at 2.37 Å"}, "shortest_distances_of_other_pairs_Å": {"Na–Ca": 3.56, "Na–Na": 3.6, "Ca–Ca": 3.6, "Gd–Gd": 3.6, "Na–Gd": 3.6, "Ca–Gd": 3.87}, "lowest_mixture_of_other_formulas": [{"formula": "NaGdF4", "space_group": "P3", "share_of_atoms": 0.667, "formation_energy_eV_per_atom": -3.957, "structure_is_by_analogy": true}, {"formula": "CaF2", "space_group": "Fm-3m", "share_of_atoms": 0.333, "formation_energy_eV_per_atom": -4.245, "structure_is_from": "the Materials Project"}], "energy_above_that_mixture_meV_per_atom": -6}, "notes_on_the_results": {"notes": ["The lowest orders that were compared lie within 1 meV per magnetic atom of each other, so in this method the crystal would order only below about 10 K, if at all, unless other pairs of spins couple more strongly.", "Through its 6 F, Na shares edges with 3 Ca and 3 Gd, and corners with 3 Ca and 3 Gd. Through its 9 F, Ca shares faces with 2 Ca, edges with 3 Na and 6 Gd, and corners with 3 Na. Through its 9 F, Gd shares faces with 2 Gd, edges with 3 Na and 6 Ca, and corners with 3 Na.", "The formation energy is relative to bcc Na, fcc Ca, ferromagnetic hcp Gd and F₂ molecules.", "The relaxed crystal is itself among the listed phases, one built by analogy with a form of NaCaLaF₆.", "The magnetic order is undecided, since the lowest states are too close to rank with confidence.", "The gap depends on the order: in r²SCAN and on the same k-points, another state, with a net moment of 7.0 μB per formula unit, has a gap that is 0.12 eV narrower."]}, "run_times": {"relaxation_and_ground_state": ["r²SCAN single point, 7 runs (spin-polarised): from 12 s (9 atoms, 72 k-points, light settings) to 51 s (9 atoms, 384 k-points) on 4 vCPUs (Intel Xeon), summing to 2.9 min.", "r²SCAN single point, 3 runs (spin-polarised): from 18 s (18 atoms, 192 k-points) to 28 s (36 atoms, 32 k-points, light settings) on 16 vCPUs (Intel Xeon), summing to 66 s.", "r²SCAN relaxation (9 atoms, 112 k-points, spin-polarised, 5 steps): 10 s on 16 vCPUs (Intel Xeon).", "r²SCAN single point with band energies, 2 runs (18 atoms, 192 k-points, spin-polarised): 30 s (bands at 36 k-points) and 36 s (bands at 74 k-points) on 16 vCPUs (Intel Xeon).", "Together these used 50 vCPU-minutes."]}}